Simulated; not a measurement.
{"formula": "BaAg2SbAs", "space_group": "P4/nmm", "property": "Mössbauer parameters", "of": {"nucleus": "121Sb"}, "method": {"name": "r²SCAN+rVV10", "program": "dft", "known_error": "In our tests its isomer shifts missed 16 measured ones by 0.5 mm/s on average, and its quadrupole couplings missed 83 measured ones of various elements, three of them Sb's, by 10% in the median."}, "notes": ["The parameters are for atoms at rest. Velocities are for the γ ray of 37.13 keV. The coupling is eQVzz, for the ground level's tabulated quadrupole moment Q of −543 mb (Stone, IAEA, INDC(NDS)-0833, 2021).", "The isomer shift is against InSb, from the density at the nucleus by a straight line that is fitted to the measured shifts of 16 sites. In our tests that line put InSb itself at +0.47 mm/s, and not at zero. How well it ranks similar crystals hasn't been tested.", "Spin–orbit coupling is left out, which can move the gradients at and beside Sb. In our tests it moved some heavy elements' by next to nothing, and Bi's in Bi₂Se₃ by over half."], "structure": {"origin_choice": 2, "cell": {"a": 4.767, "c": 10.98}, "sites": [["Ba", "2c", 0.25, 0.25, 0.264], ["Ag", "2a", 0.75, 0.25, 0], ["Ag", "2c", 0.25, 0.25, 0.609], ["Sb", "2c", 0.25, 0.25, 0.8609], ["As", "2b", 0.75, 0.25, 0.5]], "relaxed_in": "r²SCAN+rVV10", "starting_structure": "a calculated one from the Open Quantum Materials Database"}, "values": {"sites": {"Sb": {"isomer_shift_mm_per_s": 0.85, "quadrupole_coupling_mm_per_s": -1.67, "Vzz_1e21_V_per_m2": 3.81, "asymmetry": 0, "Vzz_axis": "along c (towards a neighbouring Ag)"}}}, "ground_state": {"method": "r²SCAN+rVV10", "program": "dft", "energy_above_hull_meV_per_atom": 21, "magnetic_order": "none"}, "notes_on_the_results": {"notes": ["By Löwdin's projections, Sb's valence shell holds 1.62 s and 3.96 p electrons, of which the p orbital along the axis of Vzz holds 1.31 electrons, and the two across it 1.33 each on average. These counts move charge from anions to cations, so they compare only between sites with like neighbours, and to about 0.03 electron. In our tests an imbalance of under 0.2 electron followed the gradient poorly. In a few test crystals an s electron was worth about −19 mm/s of shift, and a p electron +1."]}, "run_times": {"this_property": ["r²SCAN+rVV10 single point with electric field gradients, 2 runs (10 atoms): 15 s (768 k-points) and 31 s (1,620 k-points) on 16 vCPUs (AMD EPYC).", "r²SCAN+rVV10 single point (10 atoms, 384 k-points): 37 s on 4 vCPUs (AMD EPYC).", "Together these used 15 vCPU-minutes."]}}